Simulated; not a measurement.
{"formula": "Sc2Pt4Al3", "space_group": "Cmce", "property": "relaxed structure and formation energy", "method": {"name": "r²SCAN", "program": "our DFT code", "known_error": "On alloys and other crystals with few anions or none in our tests, it missed measured formation enthalpies by 0.05 eV per atom and volumes by 1.5% on average. Its competing phases and elements may have used any of our builds. Put on one zero, their energies agreed within 0.13 meV per atom in nine of ten, but about one magnetic run in fifty ended in another state."}, "notes": ["A learned potential took the relaxation's first steps, and DFT finished it. No distortion of lower symmetry was looked for, except any that an order of spins or orbitals brings, so the crystal may be unstable against one.", "The values with spin–orbit coupling rest on a further run, with no atom moved. All the others leave it out. In our tests on six compounds, our DFT code and VASP differed by 0.01 eV per atom on average in the coupling's effect on the formation energy.", "The hull is built from a list of measured and predicted phases of these elements, in the same method. Most of those were relaxed by a learned potential and then loosely by DFT, which in a few left the potential's cell as it was.", "In our tests the cohesive energies of 22 transition metals missed by 0.4 eV per atom on average, and a compound carries its elements' errors in proportion.", "The states at the Fermi level are averaged over about 0.1 eV.", "A label such as Pt1 counts that element's sites, in the structure's order.", "The formation energy is relative to hcp Sc (ferromagnetic in r²SCAN, unlike the real metal; the moments lower that metal by about 40 meV per Sc atom), fcc Pt and fcc Al.", "Our list of phases has no other structure of this formula, so none was compared."], "caution": "Some of these results are doubtful; see the notes after them.", "structure": {"cell": {"a": 5.43, "b": 14.726, "c": 7.443}, "sites": [["Sc", "8f", 0, 0.1014, 0.4057], ["Pt", "8e", 0.25, 0.4397, 0.25], ["Pt", "8f", 0, 0.1797, 0.0273], ["Al", "4a", 0, 0, 0], ["Al", "8e", 0.25, 0.2679, 0.25]], "relaxed_in": "r²SCAN", "before_relaxation": {"source": "a calculated one from the Alexandria database", "space_group": "Cmce", "cell": {"a": 5.467, "b": 14.836, "c": 7.47}, "sites": [["Sc", "8f", 0, 0.1018, 0.4053], ["Pt", "8e", 0.25, 0.4398, 0.25], ["Pt", "8f", 0, 0.1793, 0.0279], ["Al", "4a", 0, 0, 0], ["Al", "8e", 0.25, 0.2679, 0.25]]}}, "values": {"formation_energy_eV_per_atom": -1.208, "energy_above_hull_meV_per_atom": 31, "cohesive_energy_eV_per_atom": 5.82, "band_gap_eV": 0.0, "states_at_fermi_level_per_eV_per_atom": 0.41, "unenhanced_sommerfeld_coefficient_mJ_per_K2_per_mol_of_atoms": 0.96, "density_g_per_cm3": 10.62, "volume_Å3_per_atom": 16.53, "magnetic_order": "none", "formation_energy_with_spin_orbit_eV_per_atom": -1.19, "band_gap_with_spin_orbit_eV": 0.0, "states_at_fermi_level_with_spin_orbit_per_eV_per_atom": 0.41, "dimensions_of_bonding": 3, "is_polar": false, "nearest_neighbours_Å": {"Pt–Al": 2.47, "Sc–Pt": 2.96}, "neighbours": {"Sc": "8 Pt at 2.96 to 3.35 Å, 7 Al at 3.03 to 3.48 Å and 3 Sc (1 at 3.30 and 2 at 3.57 Å)", "Pt1": "3 Al (2 at 2.47 and 1 at 2.53 Å), 4 Pt (2 at 2.71 and 2 at 3.03 Å) and 4 Sc (2 at 2.96 and 2 at 2.98 Å)", "Pt2": "5 Al (2 at 2.51, 2 at 2.59 and 1 at 2.65 Å), 4 Sc (2 at 2.99, 1 at 3.04 and 1 at 3.35 Å) and 2 Pt at 3.03 Å", "Al1": "6 Pt (4 at 2.47 and 2 at 2.65 Å) and 6 Sc (4 at 3.18 and 2 at 3.37 Å) [icosahedron]", "Al2": "5 Pt (2 at 2.51, 1 at 2.53 and 2 at 2.59 Å), 2 Al at 2.71 Å and 4 Sc (2 at 3.03 and 2 at 3.48 Å)"}, "lowest_mixture_of_other_formulas": [{"formula": "ScPt3Al2", "space_group": "P6_3/mmc", "share_of_atoms": 0.667, "formation_energy_eV_per_atom": -1.243, "structure_is_by_analogy": true}, {"formula": "ScPtAl", "space_group": "Pnma", "share_of_atoms": 0.333, "formation_energy_eV_per_atom": -1.232, "structure_is_by_analogy": true}], "energy_above_that_mixture_meV_per_atom": 31}, "notes_on_the_results": {"notes": ["In a separate calculation of its elastic constants at 0 K, a strain lowered the structure's energy, so it came out mechanically unstable. These values are for it undistorted.", "The relaxed crystal is itself among the listed phases, one from Alexandria.", "No lower state came from starting with parallel or opposed spins."]}, "run_times": {"relaxation_and_ground_state": ["The learned potential PET-MAD, first guess at the structure, which DFT may not use (18 atoms): 17 s on 4 vCPUs (AMD EPYC).", "Our DFT code, r²SCAN single point, 11 runs: from 9 s (18 atoms, 120 k-points, light settings) to 80 s (36 atoms, 60 k-points, spin-polarised, light settings) on 4 vCPUs, summing to 8.1 min.", "Our DFT code, r²SCAN relaxation (18 atoms, 144 k-points, 5 steps): 76 s on 4 vCPUs (Intel Xeon Platinum 8488C).", "Our DFT code, r²SCAN single point with band energies (18 atoms, 160 k-points, bands at 152 k-points): 45 s on 4 vCPUs (Intel Xeon 6975P-C).", "Our DFT code, r²SCAN single point with density of states (18 atoms, 72 k-points, 576-point k-mesh for the density of states): 2.0 min on 4 vCPUs (AMD EPYC 7R43).", "Our DFT code, r²SCAN+SOC single point with density of states (18 atoms, 72 k-points, 576-point k-mesh for the density of states): 5 s on one H100 GPU.", "Together these used 50 vCPU-minutes and 5 s of an H100."]}}